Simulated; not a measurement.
{"formula": "Mg6In5Sn", "space_group": "Cmmm", "property": "Mössbauer parameters", "of": {"nucleus": "119Sn"}, "method": {"name": "r²SCAN", "program": "dft", "known_error": "In our tests its isomer shifts missed 27 measured ones by 0.12 mm/s on average, and its splittings were typically a quarter off, and too large for tin(II)."}, "notes": ["The parameters are for atoms at rest. Velocities are for the γ ray of 23.87 keV. The splitting has the sign of eQVzz, for the excited level's tabulated quadrupole moment Q of −132 mb (Stone, IAEA, INDC(NDS)-0833, 2021).", "The isomer shift is against CaSnO₃ or SnO₂, from the density at the nucleus by a straight line that is fitted to the measured shifts of 27 sites. How well it ranks similar crystals hasn't been tested.", "Spin–orbit coupling is left out, which can move the gradients at and beside In and Sn. In our tests it moved some heavy elements' by next to nothing, and Bi's in Bi₂Se₃ by over half."], "values": {"sites": {"Sn": {"isomer_shift_mm_per_s": 2.35, "quadrupole_splitting_mm_per_s": 0.67, "Vzz_1e21_V_per_m2": -8.12, "asymmetry": 0.09, "Vzz_axis": "along c"}}}, "structure": {"cell": {"a": 4.568, "b": 13.708, "c": 8.746}, "sites": [["Mg", "4k", 0, 0, 0.25], ["Mg", "8n", 0, 0.3335, 0.2485], ["In", "2b", 0.5, 0, 0], ["In", "4i", 0, 0.1661, 0], ["In", "4j", 0, 0.1691, 0.5], ["Sn", "2c", 0.5, 0, 0.5]], "relaxed_in": "r²SCAN", "starting_structure": "a calculated one from the Alexandria database"}, "ground_state": {"method": "r²SCAN", "program": "dft", "energy_above_hull_meV_per_atom": 31, "magnetic_order": "none"}, "notes_on_the_results": {"notes": ["By Löwdin's projections, Sn's valence shell holds 1.66 s and 3.32 p electrons, of which the p orbital along the axis of Vzz holds 1.32 electrons, and the two across it 1.00 each on average. These counts move charge from anions to cations, so they compare only between sites with like neighbours, and to about 0.03 electron. In our tests such counts followed large changes of a gradient, but not always those of about 10%. In a few test crystals an s electron was worth about +3.6 mm/s of shift, and a p electron −0.4.", "The remaining notes are on the crystal's structure and ground state.", "The crystal's relaxation began in space group C2/m with 12 atoms in the primitive cell, and ended within 0.03 Å of the higher symmetry of space group Cmmm."]}, "run_times": {"this_property": ["r²SCAN single point with electric field gradients, 2 runs (12 atoms): 17 s (324 k-points) and 18 s (768 k-points) on 16 vCPUs (AMD EPYC).", "r²SCAN single point (12 atoms, 324 k-points): 19 s on 16 vCPUs (AMD EPYC).", "Together these used 14 vCPU-minutes."]}}